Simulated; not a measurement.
{"formula": "TaFeAs", "space_group": "Pnma", "property": "magnetic ground state among collinear orders", "method": {"name": "r²SCAN", "program": "dft", "known_error": "On metals of V to Ni other than oxides and halides in our tests, it told rightly whether a magnet has a net moment or is an antiferromagnet in 82 of 96, made strong magnets' net moments 14% too large on average, and gave moments to 13 of 22 that have no magnetic order."}, "notes": ["The moments are spins alone, and a site's is that within a sphere whose radius is about 0.4 of its atom's shortest bond.", "The values with spin–orbit coupling rest on a further run, with no atom moved and the spins started along c. All the others leave it out.", "A real form can lie above another if it is made at high pressure or temperature. DFT can also misrank two forms, as r²SCAN puts rutile above anatase, and hcp Co above bcc.", "r²SCAN puts the magnetic metals Cr, Fe and Co too low in energy beside many of their compounds, so one that has been made can seem unstable, most of all where that element is among its competing phases.", "r²SCAN can give a metal moments that are too large, or that the real one lacks, and can choose the wrong order."], "caution": "Some of these results are doubtful; see the notes after them.", "values": {"magnetic_order": "antiferromagnetic", "kind_of_order_is_decided_in_this_method": true, "net_moment_μB_per_formula_unit": 0.0, "site_moments_μB": {"Ta": [0.04, -0.04], "Fe": [1.49, -1.49]}, "with_spin_orbit": {"sizes_of_spin_moments_μB": {"Fe": 1.48}}, "without_it_on_the_same_k_points": {"sizes_of_spin_moments_μB": {"Fe": 1.49}}, "list_of_orders": [{"order": "the ground state's order (spins opposed in half of the Fe–Fe pairs at 2.78 Å, none at 4.11 Å and all at 5.49 Å)", "energy_meV_per_magnetic_atom": -38}, {"order": "spins opposed in half of the Fe–Fe pairs at 2.78 Å, all at 4.11 Å and all at 5.49 Å", "energy_meV_per_magnetic_atom": -30}, {"order": "spins opposed in all of the Fe–Fe pairs at 2.78 Å, all at 4.11 Å and all at 5.49 Å", "energy_meV_per_magnetic_atom": -25}, {"order": "spins opposed in half of the Fe–Fe pairs at 2.78 Å, none at 4.11 Å and none at 5.49 Å", "energy_meV_per_magnetic_atom": -20}, {"order": "no moments", "energy_meV_per_magnetic_atom": 0}]}, "structure": {"cell": {"a": 6.289, "b": 3.715, "c": 7.153}, "sites": [["Ta", "4c", 0.0214, 0.25, 0.1772], ["Fe", "4c", 0.1464, 0.25, 0.565], ["As", "4c", 0.2746, 0.25, 0.8789]], "relaxed_in": "r²SCAN", "starting_structure": "a calculated one from the Materials Project"}, "ground_state": {"method": "r²SCAN", "program": "dft", "energy_above_hull_meV_per_atom": 160}, "notes_on_the_results": {"notes": ["By their coarse meshes of k-points, the list's energies can be several meV off.", "Another structure of this formula, one from Alexandria in space group F-43m, lies 107 meV per atom below the crystal.", "Spins are opposed in half of the Fe–Fe pairs at 2.78 Å and in all at 3.71 Å. The spins form (011) layers 1.2 to 2.1 Å apart, two up and two down.", "This is the lowest state found from 26 collinear starts. The list's distances and energies, per Fe, are from rougher runs with fewer k-points, on one structure close to the final one. With the two compared states relaxed and with the full k-points, this state lies 54 meV per Fe below parallel spins. The list leaves out further states, from −3.2 up.", "In its magnetic order, a distortion shifts atoms by up to 0.01 Å, which is averaged out in the structure that is given."]}}